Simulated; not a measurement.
{"formula": "TiIrSn", "space_group": "F-43m", "property": "Mössbauer parameters", "of": {"nucleus": "193Ir"}, "method": {"name": "r²SCAN", "program": "dft", "known_error": "In our tests its isomer shifts missed 7 measured ones by 0.12 mm/s on average, of a range of 2.5, but none was in an alloy."}, "notes": ["The parameters are for atoms at rest. They are calculated with harder PAW data than usual. Velocities are for the γ ray of 73 keV.", "The hyperfine field rests on the calculated magnetic order, leaves out its orbital and dipolar parts, which can be as large, and isn't given as a value. It has hardly been tested at this nucleus, and may be several times off.", "The isomer shift is against Ir metal, from the density at the nucleus by a straight line that is fitted to the measured shifts of 7 sites. So few sites make the known error itself unsure, and five of them are complex ions, which we calculated in salts of our own choice.", "The values leave out spin–orbit coupling.", "The remaining notes are on the crystal's structure and ground state.", "The crystal lies 59 meV per atom above another structure of this formula, one built by analogy with a form of TiRhSn, in space group Cm.", "r²SCAN can give a metal moments that are too large, or that the real one lacks, and can choose the wrong order."], "caution": "The crystal's structure or ground state is in some doubt; see the notes after the results.", "values": {"sites": {"Ir": {"isomer_shift_mm_per_s": 1.12, "quadrupole_splitting_mm_per_s": 0, "contact_hyperfine_field_T": null}}}, "structure": {"cell": {"a": 6.172}, "sites": [["Ti", "4a", 0, 0, 0], ["Ir", "4c", 0.25, 0.25, 0.25], ["Sn", "4b", 0.5, 0.5, 0.5]], "relaxed_in": "r²SCAN", "starting_structure": "a calculated one from the Materials Project"}, "ground_state": {"method": "r²SCAN", "program": "dft", "energy_above_hull_meV_per_atom": 59, "magnetic_order": "ferromagnetic"}, "notes_on_the_results": {"notes": ["At Ir the calculation gives a contact hyperfine field of −27.7 T, counted as positive along the crystal's net spin moment.", "By Löwdin's projections, Ir's d orbitals hold 8.15 electrons. These counts move charge from anions to cations, so they compare only between sites with like neighbours, and to about 0.03 electron.", "The remaining notes are on the crystal's structure and ground state.", "Spin–orbit coupling takes the ground state's density of states at the Fermi level from 0.86 to 1.04 per eV per atom. So large a change may come from a sharp peak, and is then unreliable."]}, "run_times": {"this_property": ["r²SCAN single point with electric field gradients (3 atoms, 26×26×26 k-mesh, spin-polarised, 800 eV cutoff): 2.6 min on 16 vCPUs (AMD EPYC).", "r²SCAN single point with electric field gradients (3 atoms, 19×19×19 k-mesh, spin-polarised, 800 eV cutoff): 2.1 min on 4 vCPUs (AMD EPYC).", "r²SCAN single point (3 atoms, 16×16×16 k-mesh, spin-polarised): 50 s on 4 vCPUs (AMD EPYC).", "Together these used 53 vCPU-minutes."]}}